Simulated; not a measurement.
{"formula": "Co2InGa", "space_group": "P4/mmm", "property": "altermagnetism and spin splitting", "method": {"name": "r²SCAN", "program": "dft", "known_error": "Its classing of a given order agreed with a second analysis for all 137 antiferromagnets in our tests, so it is as sure as the calculated order and structure."}, "notes": ["The remaining notes are on the crystal's structure and ground state.", "r²SCAN puts the magnetic metals Cr, Fe and Co too low in energy beside many of their compounds, so one that has been made can seem unstable, most of all where that element is among its competing phases.", "r²SCAN can give a metal moments that are too large, or that the real one lacks, and can choose the wrong order."], "caution": "The crystal's structure or ground state is in some doubt; see the notes after the results.", "values": {"is_altermagnet": false, "largest_spin_moment_within_a_sphere_μB": 1.11}, "structure": {"cell": {"a": 2.983, "c": 6.074}, "sites": [["Co", "2g", 0, 0, 0.2788], ["In", "1c", 0.5, 0.5, 0], ["Ga", "1d", 0.5, 0.5, 0.5]], "relaxed_in": "r²SCAN", "starting_structure": "a calculated one from the Alexandria database"}, "ground_state": {"method": "r²SCAN", "program": "dft", "energy_above_hull_meV_per_atom": 121, "magnetic_order": "antiferromagnetic"}, "notes_on_the_results": {"notes": ["In the calculated order, spins are opposed in all of the Co–Co pairs at 2.69 Å and in half at 2.98 Å. The real crystal's pattern can be another.", "It isn't an altermagnet, since a translation takes one spin's atoms to the other's, which makes the two spins' bands the same at every k-point. None of the orders that were searched is one.", "The remaining notes are on the crystal's structure and ground state.", "In its magnetic order, a distortion strains the crystal by up to 2.0%, which is averaged out in the structure that is given."]}}